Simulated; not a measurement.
{"series": "GaSe-type In₂SSe (Se–In–In–S from the bottom) on one layer, antiparallel, on a common lattice", "what_changes": "the lower layer", "about": "These values are gathered from the members' own records, and the series may have further members that aren't given here. A pair of members is compared in the methods that have both. The methods disagree on it if two put it in opposite orders, each by more than any stated margin, and it's otherwise too close to tell if one is within that margin. Signs are counted likewise. A percentage is null where the mean size is within the margin. Agreement between methods doesn't show that they're right.", "quantities": [{"quantity": "the barrier to sliding out of the lower hollow, in meV per cell"}, {"quantity": "the binding energy, in meV/Å²"}, {"quantity": "the spacing in the lower hollow, in Å", "methods_and_checks": ["Plane-wave PAW DFT in VASP, for free-standing layers with static nuclei, each in its method's own structure. Any values in HSE06 or the RPA are instead single points on the r²SCAN+rVV10 structures. Each layer's type of structure is assumed, and it may never have been made in that form. r²SCAN+rVV10's steps are 10% off measured ones in bilayers and 20% in thicker stacks, for BN and dichalcogenides. It puts MoS₂'s above those of WS₂, MoSe₂ and WSe₂, where the one study of all four puts it lowest. Barriers, binding energies and gaps weren't checked against measurements, and the one wall's width that was is 51% too large. "], "members": [{"member": "GaSe-type In₂SSe (S–In–In–Se from the bottom)", "r²SCAN+rVV10": 3.18, "LDA": 2.855}, {"member": "InSe", "r²SCAN+rVV10": 3.177, "LDA": 2.833}], "agreement": {"margin": 0.005, "all methods": {"on_each_member's_sign": {"agree": 2, "disagree": 0}, "on_each_pair's_order": {"agree": 0, "disagree": 0, "too_close_to_tell": 1}}, "LDA against r²SCAN+rVV10": {"on_each_member's_sign": {"agree": 2, "disagree": 0}, "on_each_pair's_order": {"agree": 0, "disagree": 0, "too_close_to_tell": 1}, "mean_difference": -0.335, "mean_absolute_difference_as_percent_of_the_mean_size": 10.5, "mean_absolute_difference_in_changes_between_members_as_percent_of_their_mean_size": null}}}, {"quantity": "the gap in the hollow that is lower in r²SCAN+rVV10, in eV", "methods_and_checks": ["Plane-wave PAW DFT in VASP, for free-standing layers with static nuclei, each in its method's own structure. Any values in HSE06 or the RPA are instead single points on the r²SCAN+rVV10 structures. Each layer's type of structure is assumed, and it may never have been made in that form. r²SCAN+rVV10's steps are 10% off measured ones in bilayers and 20% in thicker stacks, for BN and dichalcogenides. It puts MoS₂'s above those of WS₂, MoSe₂ and WSe₂, where the one study of all four puts it lowest. Barriers, binding energies and gaps weren't checked against measurements, and the one wall's width that was is 51% too large. "], "members": [{"member": "GaSe-type In₂SSe (S–In–In–Se from the bottom)", "r²SCAN+rVV10": 1.66, "LDA": 1.194, "HSE06": 2.039}, {"member": "InSe", "r²SCAN+rVV10": 1.591, "LDA": 1.138, "HSE06": 1.955}], "agreement": {"margin": 0.02, "all methods": {"on_each_member's_sign": {"agree": 2, "disagree": 0}, "on_each_pair's_order": {"agree": 1, "disagree": 0}}, "LDA against r²SCAN+rVV10": {"on_each_member's_sign": {"agree": 2, "disagree": 0}, "on_each_pair's_order": {"agree": 1, "disagree": 0}, "mean_difference": -0.46, "mean_absolute_difference_as_percent_of_the_mean_size": 28.3, "mean_absolute_difference_in_changes_between_members_as_percent_of_their_mean_size": 18.8}, "HSE06 against r²SCAN+rVV10": {"on_each_member's_sign": {"agree": 2, "disagree": 0}, "on_each_pair's_order": {"agree": 1, "disagree": 0}, "mean_difference": 0.372, "mean_absolute_difference_as_percent_of_the_mean_size": 22.9, "mean_absolute_difference_in_changes_between_members_as_percent_of_their_mean_size": 21.7}}}]}